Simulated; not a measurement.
{"material": "amorphous Si₂₂In₁₇Te₆₁", "nominal_atomic_percent": {"In": 17.0, "Si": 22.0, "Te": 61.0}, "how_its_cells_were_made": "A learned potential (a NEP) cooled 6 melts of about 100 atoms (starting temperature 1200 K) at 0.7 K/ps, under 0.3 GPa, and another, PET-MAD, annealed them. VASP, in r²SCAN+rVV10 without spin, then relaxed each glass's atoms and volume at 0 K. The melts were cooled under a load, which was chosen to bring six trial glasses near their measured densities. So fast a quench leaves more disorder than a real glass has, and the composition may really crystallise or unmix.", "cell": "Number 5 of 6. One cell's values scatter about the glass's.", "atoms_in_the_cell": {"In": 18, "Si": 22, "Te": 62}, "structure": {"method": "A learned potential's quench, last relaxed in r²SCAN+rVV10 by our DFT code.", "cubic_cell_side_angstrom": 15.269, "positions_angstrom": {"In": [[4.81, 11.37, 2.22], [3.0, 9.7, 6.08], [12.13, 6.1, 5.3], [4.84, 0.76, 1.97], [1.39, 0.92, 8.56], [2.67, 7.66, 14.52], [12.29, 10.37, 3.51], [4.25, 13.32, 9.28], [4.92, 5.38, 3.18], [11.95, 13.16, 5.28], [12.84, 14.86, 9.33], [5.77, 9.64, 11.87], [3.34, 6.89, 10.13], [9.49, 8.72, 5.03], [7.8, 12.97, 3.85], [3.95, 12.84, 13.57], [4.81, 2.38, 9.78], [2.04, 4.98, 7.07]], "Si": [[6.84, 12.39, 6.2], [10.65, 0.9, 14.39], [14.72, 6.63, 0.07], [0.36, 12.26, 7.8], [12.93, 11.34, 13.72], [14.25, 6.19, 9.05], [9.14, 15.19, 6.85], [6.21, 8.68, 4.42], [9.71, 4.37, 6.81], [6.67, 6.0, 11.87], [6.8, 6.71, 14.17], [10.81, 14.23, 13.04], [12.76, 8.56, 10.78], [8.47, 1.73, 8.3], [10.82, 10.54, 13.18], [14.07, 1.09, 1.58], [14.87, 2.83, 0.24], [14.64, 10.87, 6.12], [9.11, 3.68, 13.62], [1.28, 15.11, 14.22], [13.28, 8.45, 14.77], [1.62, 2.47, 3.34]], "Te": [[8.67, 5.48, 0.09], [3.48, 2.51, 7.3], [3.82, 0.33, 14.47], [4.45, 4.66, 11.62], [12.47, 6.06, 10.87], [8.62, 4.57, 11.34], [7.14, 9.19, 14.26], [1.27, 13.11, 12.68], [1.99, 3.19, 0.93], [5.35, 14.3, 6.95], [14.15, 4.9, 6.87], [7.31, 10.04, 2.64], [1.03, 7.84, 1.57], [6.29, 3.11, 2.14], [6.4, 13.71, 1.47], [0.7, 14.37, 6.55], [10.62, 3.86, 4.53], [3.89, 8.15, 3.58], [14.35, 8.71, 8.83], [14.35, 9.48, 12.61], [8.93, 12.76, 7.64], [11.75, 0.27, 6.69], [10.33, 14.67, 10.63], [14.33, 1.9, 9.67], [6.83, 7.76, 10.09], [9.3, 12.38, 13.98], [11.94, 7.67, 2.99], [13.27, 13.73, 13.24], [14.46, 1.99, 3.92], [15.22, 1.8, 13.2], [7.17, 1.04, 10.32], [13.3, 4.72, 0.91], [2.45, 11.1, 8.72], [10.51, 12.54, 2.96], [12.13, 10.6, 6.58], [10.73, 10.08, 10.69], [3.01, 8.99, 11.96], [13.81, 10.63, 0.71], [3.35, 12.01, 4.48], [5.92, 12.45, 11.48], [3.2, 10.81, 0.05], [14.48, 12.26, 3.99], [0.29, 14.36, 1.16], [11.53, 0.86, 1.53], [8.3, 0.45, 4.58], [11.47, 2.91, 13.11], [14.06, 12.37, 9.72], [0.69, 5.89, 13.32], [10.68, 2.95, 8.7], [0.38, 8.67, 5.58], [2.11, 4.82, 4.19], [4.7, 5.89, 0.06], [10.78, 8.3, 14.37], [3.09, 0.26, 10.71], [3.92, 7.1, 7.41], [7.32, 6.46, 4.56], [10.29, 6.79, 7.39], [6.33, 9.93, 6.74], [7.3, 3.61, 7.03], [1.1, 5.05, 9.86], [2.99, 0.49, 4.01], [8.19, 1.47, 14.54]]}}, "density": {"method": "The volume that VASP's r²SCAN+rVV10 gave after the learned potential's quench.", "known_error": "It was about 4% under the measured density in 32 chalcogenide glasses and films.", "g_per_cm3": 4.94}, "thermal_conductivity": {"method": "Calculated by the harmonic theory of Allen and Feldman, in r²SCAN+rVV10 without spin, by our plane-wave PAW DFT code. That relaxed the cell's atoms again at its volume, to 0.003 eV/Å, and found its force constants by perturbation theory, at 300 eV and Γ. They were interpolated to 4×4×4 wavevectors, with the long-ranged forces of the Born charges. A mode's diffusivity sums its couplings to the others by the heat flux, and we gave that sum's delta function a Gaussian's standard deviation of 0.33 meV, which is four spacings of the lower half of the modes. The modes have Bose–Einstein statistics, and the structure is frozen at every temperature. Anharmonicity, the long free paths of sound waves, any electrons' heat and a film's interfaces are left out.", "known_error": "It usually reads low, and it failed its check on changes. For about 35 chalcogenide glasses and films at room temperature, it gave a median of about 0.75 of the measured value, and 0.6 to 1.15 for eight in ten. Most bulk selenides read about 0.7, as did Ge₂Sb₂Te₅, the best-measured film, while one laboratory's films and two Te-rich glasses mostly read high. It followed the changes among bulk Ge–Ga–Se glasses, but among like tellurides it did worse than assuming none. Other temperatures are unchecked, and many such glasses soften or crystallise below 600 K.", "at_300_k_w_per_m_k": 0.126, "along_x_y_and_z_at_300_k_w_per_m_k": [0.119, 0.144, 0.116], "by_temperature_w_per_m_k": {"100 K": 0.117, "150 K": 0.122, "200 K": 0.124, "250 K": 0.126, "300 K": 0.126, "400 K": 0.127, "500 K": 0.127, "600 K": 0.128}}, "dielectric_response": {"method": "Perturbation theory in r²SCAN+rVV10 by our DFT code, on one shifted k-point, with the ions' part from the harmonic modes at Γ. One soft mode can dominate that part in a cell.", "known_error": "These weren't checked against measurements, and defect levels in a quenched cell's gap can inflate them. In 99 chalcogenide cells the electronic constant was a median 6% above that of a method in VASP, and the static one 9%. In this cell, the program warned that the k-points may be too few for this response.", "electronic_dielectric_constant": 9.82, "static_dielectric_constant": 16.0, "mean_born_charges_e": {"In": 2.84, "Si": 1.73, "Te": -1.44}}, "run_times": ["r²SCAN+rVV10 relaxation, perturbation theory with a field and Allen–Feldman sums in our DFT code (102 atoms): 2,632 s on 16 vCPUs (AMD EPYC)."]}